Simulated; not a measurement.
{"material": "amorphous Al₈₂La₁₈ oxide", "nominal_atomic_percent": {"Al": 32.8, "La": 7.2, "O": 60.0}, "how_its_cells_were_made": "The learned potential PET-MAD-S 1.6 cooled 6 melts of about 100 atoms (starting temperature 3200 to 3700 K) at 69 to 81 K/ps, with its pressure corrected to DFT's, to 45% of their starting temperature, and then to 300 K in a few ps. VASP, in r²SCAN+rVV10 without spin, then relaxed each glass's atoms and volume at 0 K. Springs kept the hot anions from pairing. So fast a quench leaves more disorder than a real glass has, and the composition may really crystallise or unmix.", "cell": "Number 4 of 6. One cell's values scatter about the glass's.", "atoms_in_the_cell": {"Al": 32, "La": 8, "O": 60}, "structure": {"method": "A learned potential's quench, last relaxed in r²SCAN+rVV10 by our DFT code.", "cubic_cell_side_angstrom": 10.678, "positions_angstrom": {"Al": [[10.17, 9.35, 4.29], [1.16, 0.09, 6.57], [7.9, 8.68, 8.65], [6.08, 1.02, 9.47], [0.88, 10.24, 1.74], [3.7, 5.16, 2.21], [0.98, 6.91, 2.79], [5.23, 2.76, 1.19], [2.8, 6.87, 9.16], [4.68, 5.55, 7.17], [2.2, 5.1, 4.84], [0.57, 2.44, 5.06], [6.12, 6.88, 9.34], [10.19, 9.85, 9.21], [5.87, 1.58, 4.21], [9.79, 2.97, 10.37], [6.0, 4.74, 4.53], [8.57, 3.41, 4.42], [0.14, 6.83, 8.12], [1.52, 4.08, 9.06], [6.15, 6.86, 2.5], [6.21, 9.34, 0.7], [3.53, 8.27, 1.47], [4.03, 3.7, 9.58], [10.29, 4.76, 6.51], [10.54, 5.55, 0.44], [7.44, 4.87, 0.83], [5.45, 10.1, 6.93], [8.81, 7.72, 1.99], [5.33, 9.18, 4.09], [0.91, 8.04, 0.23], [4.0, 0.19, 2.3]], "La": [[2.86, 0.14, 9.48], [7.84, 7.44, 5.78], [8.25, 0.78, 2.1], [3.72, 2.31, 6.36], [8.4, 0.83, 6.82], [7.51, 4.08, 8.23], [1.3, 2.89, 2.18], [2.7, 8.14, 5.79]], "O": [[4.95, 4.05, 8.06], [6.63, 8.46, 9.9], [1.8, 7.44, 7.79], [10.01, 7.31, 0.79], [0.48, 5.36, 2.07], [4.88, 2.18, 10.19], [7.67, 6.34, 1.81], [7.05, 9.37, 7.21], [2.28, 0.62, 1.66], [0.0, 1.35, 6.26], [4.98, 10.6, 8.57], [2.91, 5.12, 9.36], [2.89, 6.65, 1.93], [6.41, 7.83, 3.89], [9.02, 4.61, 0.09], [2.72, 8.21, 10.37], [9.94, 6.47, 6.53], [5.23, 5.46, 3.05], [3.75, 9.22, 3.19], [4.38, 9.96, 0.81], [5.89, 10.64, 3.34], [0.88, 9.5, 5.37], [0.87, 6.53, 9.9], [0.31, 4.91, 8.11], [1.6, 6.67, 4.4], [8.95, 3.68, 6.17], [7.77, 9.1, 1.69], [7.63, 1.92, 4.21], [2.9, 0.12, 6.91], [2.13, 1.88, 4.61], [7.45, 6.88, 8.15], [2.75, 4.31, 3.4], [0.4, 9.77, 0.06], [3.32, 5.48, 6.1], [6.78, 1.92, 8.17], [0.68, 3.85, 10.58], [9.95, 7.77, 3.4], [10.14, 2.86, 3.76], [5.29, 3.18, 4.82], [3.98, 4.03, 0.86], [4.65, 1.84, 2.55], [1.45, 8.53, 1.93], [4.55, 6.87, 8.42], [6.36, 5.36, 10.19], [10.02, 1.81, 0.95], [9.75, 8.19, 8.68], [6.69, 0.39, 0.31], [9.24, 2.67, 8.8], [8.76, 9.62, 5.23], [0.97, 4.1, 5.62], [5.28, 7.76, 1.31], [7.68, 4.83, 4.08], [6.88, 3.3, 1.37], [0.78, 10.47, 8.26], [4.87, 8.91, 5.77], [2.6, 2.68, 8.82], [5.55, 0.83, 5.84], [10.35, 10.48, 2.93], [8.58, 10.36, 8.99], [6.05, 5.63, 6.07]]}}, "density": {"method": "The volume that VASP's r²SCAN+rVV10 gave after the learned potential's quench.", "known_error": "It was 4% from the measured density (root mean square) in 45 oxide glasses and dense films.", "g_per_cm3": 4.0}, "thermal_conductivity": {"method": "Calculated by the harmonic theory of Allen and Feldman, in r²SCAN+rVV10 without spin, by our plane-wave PAW DFT code. That relaxed the cell's atoms again at its volume, to 0.003 eV/Å, and found its force constants by perturbation theory, at 500 eV and Γ. They were interpolated to 4×4×4 wavevectors, with the long-ranged forces of the Born charges. A mode's diffusivity sums its couplings to the others by the heat flux, and we gave that sum's delta function a Gaussian's standard deviation of 1.4 meV, which is four spacings of the lower half of the modes. The modes have Bose–Einstein statistics, and the structure is frozen at every temperature. Anharmonicity, the long free paths of sound waves, any electrons' heat and a film's interfaces are left out.", "known_error": "It usually reads low, and it failed its check on films. For about 55 bulk oxide glasses at room temperature, it gave a median 0.8 of the measured value, and 0.65 to 1.1 for eight in ten. About a quarter of those were measured as diffusivities, which we multiplied by our own heat capacities. For 19 oxide and nitride films the median was 0.8 too, but that range was 0.5 to 1.6, and it predicted the changes between one laboratory's films no better than assuming none. In–Zn and In–Ga–Zn oxides read 0.45 to 0.75, and no oxide of Hf or Zr could be checked. Other temperatures are nearly unchecked, and the cold values can be much lower still, as Si₃N₄'s was at 100 K.", "at_300_k_w_per_m_k": 1.08, "along_x_y_and_z_at_300_k_w_per_m_k": [1.15, 1.05, 1.03], "by_temperature_w_per_m_k": {"100 K": 0.456, "150 K": 0.688, "200 K": 0.861, "250 K": 0.986, "300 K": 1.08, "400 K": 1.2, "500 K": 1.26, "600 K": 1.31}}, "dielectric_response": {"method": "Perturbation theory in r²SCAN+rVV10 by our DFT code, on a shifted 2×2×2 mesh, with the ions' part from the harmonic modes at Γ. One soft mode can dominate that part in a cell.", "known_error": "These weren't themselves checked against measurements. In 356 oxide cells both constants were a median 2% above those of a method in VASP, whose static constant erred by about 25% against measured oxides. That one was 1.6 to 1.8 times too high for five of nine films with much La or Zr, and only 0.4 to 0.6 of the four highest measured constants, those of Nb₂O₅, SrTa₂O₆, LaLuO₃ and a bismuth borate.", "electronic_dielectric_constant": 3.14, "static_dielectric_constant": 12.5, "mean_born_charges_e": {"Al": 2.71, "La": 3.98, "O": -1.98}}, "run_times": ["r²SCAN+rVV10 relaxation, perturbation theory with a field and Allen–Feldman sums in our DFT code (100 atoms): 421 s on 16 vCPUs (AMD EPYC)."]}